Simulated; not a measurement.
{"formula": "Mg8GaSn2", "space_group": "C2/m", "property": "Bader charges", "method": {"name": "r²SCAN, with Bader's analysis of the density", "program": "our DFT code", "known_error": "In our tests on over 100 crystals, our DFT code's and VASP's mean charges of an element differed by 0.01 e in the median, and by about 0.3 e at most, in perchlorates, where our DFT code's match a calculation with all the electrons."}, "notes": ["Sites are numbered by element in the order of the structure's list, and are given only where an element's atoms differ by 0.05 e or more.", "A Bader charge is not an oxidation state: in a salt it's usually smaller, and in an alloy it also counts how the atoms share the space.", "Our own script averages the atoms' charges, and gives any maximum of the density on a bond between two like atoms of a non-metal or metalloid to those atoms.", "Electrons between the atoms, as in an electride, count as an atom's unless the density has a maximum there.", "The values leave out spin–orbit coupling."], "structure": {"cell": {"a": 16.115, "b": 4.735, "c": 7.007, "beta": 113.3}, "sites": [["Mg", "4i", 0.0863, 0, 0.4371], ["Mg", "4i", 0.16, 0, 0.9295], ["Mg", "4i", 0.3168, 0, 0.7425], ["Mg", "4i", 0.4757, 0, 0.2004], ["Ga", "2a", 0, 0, 0], ["Sn", "4i", 0.3196, 0, 0.3242]], "relaxed_in": "r²SCAN", "starting_structure": "a calculated one from the Alexandria database"}, "values": {"mean_charges_e": {"Mg": 1.27, "Ga": -3.73, "Sn": -3.19}, "charges_of_unlike_sites_e": {"Mg1": 1.14, "Mg2": 1.43, "Mg3": 1.14, "Mg4": 1.34}, "mean_basin_volumes_Å3": {"Mg": 10.1, "Ga": 52.9, "Sn": 55.8}}, "ground_state": {"method": "r²SCAN", "program": "our DFT code", "energy_above_hull_meV_per_atom": 99, "magnetic_order": "none"}, "run_times": {"this_property": ["Our DFT code, r²SCAN single point with Bader charges (11 atoms, 384 k-points): 17 s on 16 vCPUs (Intel Xeon)."]}}